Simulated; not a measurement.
{"formula": "LiCuAu2", "space_group": "P4/mmm", "property": "relaxed structure and formation energy", "method": {"name": "r²SCAN", "program": "dft", "known_error": "On alloys and other crystals with few anions or none in our tests, it missed measured formation enthalpies by 0.05 eV per atom and volumes by 1.5% on average. Its competing phases and elements may have used any of our builds. Put on one zero, their energies agreed within 0.13 meV per atom in nine of ten, but about one magnetic run in fifty ended in another state."}, "notes": ["A learned potential took the relaxation's first steps, and DFT finished it. No distortion of lower symmetry was looked for, except any that an order of spins or orbitals brings, so the crystal may be unstable against one.", "The values with spin–orbit coupling rest on a further run, with no atom moved. All the others leave it out.", "The hull is built from a list of measured and predicted phases of these elements, in the same method. Most of those were relaxed by a learned potential and then loosely by DFT, which in a few left the potential's cell as it was.", "In our tests the cohesive energies of 22 transition metals missed by 0.4 eV per atom on average, and a compound carries its elements' errors in proportion.", "The states at the Fermi level are averaged over about 0.1 eV.", "The formation energy is relative to bcc Li, fcc Cu and fcc Au."], "structure": {"cell": {"a": 4.108, "c": 3.439}, "sites": [["Li", "1a", 0, 0, 0], ["Cu", "1c", 0.5, 0.5, 0], ["Au", "2e", 0, 0.5, 0.5]], "relaxed_in": "r²SCAN", "before_relaxation": {"source": "a calculated one from the Alexandria database", "space_group": "P4/mmm", "cell": {"a": 4.396, "c": 3.116}, "sites": [["Li", "1a", 0, 0, 0], ["Cu", "1c", 0.5, 0.5, 0], ["Au", "2e", 0, 0.5, 0.5]]}}, "values": {"formation_energy_eV_per_atom": -0.321, "energy_above_hull_meV_per_atom": 0, "cohesive_energy_eV_per_atom": 3.4, "band_gap_eV": 0.0, "states_at_fermi_level_per_eV_per_atom": 0.25, "unenhanced_sommerfeld_coefficient_mJ_per_K2_per_mol_of_atoms": 0.58, "density_g_per_cm3": 13.29, "volume_Å3_per_atom": 14.51, "magnetic_order": "none", "formation_energy_with_spin_orbit_eV_per_atom": -0.328, "band_gap_with_spin_orbit_eV": 0.0, "states_at_fermi_level_with_spin_orbit_per_eV_per_atom": 0.26, "dimensions_of_bonding": 3, "is_polar": false, "nearest_neighbours_Å": {"Cu–Au": 2.68, "Li–Au": 2.68}, "neighbours": {"Li": "8 Au at 2.68 Å and 4 Cu at 2.90 Å [cuboctahedron]", "Cu": "8 Au at 2.68 Å and 4 Li at 2.90 Å [cuboctahedron]", "Au": "4 Li at 2.68 Å, 4 Cu at 2.68 Å and 4 Au at 2.90 Å [cuboctahedron]"}, "shortest_distances_of_other_pairs_Å": {"Li–Li": 3.44, "Cu–Cu": 3.44}, "lowest_mixture_of_other_formulas": [{"formula": "Li3Au5", "space_group": "Cmmm", "share_of_atoms": 0.4, "formation_energy_eV_per_atom": -0.457, "structure_is_from": "OQMD"}, {"formula": "Li2CuAu5", "space_group": "Pbam", "share_of_atoms": 0.4, "formation_energy_eV_per_atom": -0.343, "structure_is_by_analogy": true}, {"formula": "Cu", "share_of_atoms": 0.2}], "energy_above_that_mixture_meV_per_atom": -1}, "notes_on_the_results": {"notes": ["Another structure of this formula, one from Alexandria in space group P4/mmm too, lies 5 meV per atom above the crystal, which counts as a tie, and has nearly the same volume.", "No lower state came from starting with parallel spins."]}, "run_times": {"relaxation_and_ground_state": ["The learned potential PET-MAD, first guess at the structure, which DFT may not use (4 atoms): 11 s on 4 vCPUs (AMD EPYC).", "r²SCAN single point, 4 runs (4 atoms): from 7 s (504 k-points, light settings) to 10 s (504 k-points, spin-polarised, light settings) on 4 vCPUs (Intel Xeon), summing to 34 s.", "r²SCAN relaxation, 2 runs (4 atoms): 15 s (686 k-points, 5 steps) and 18 s (648 k-points, 8 steps) on 4 vCPUs (Intel Xeon).", "r²SCAN relaxation (4 atoms, 3,718 k-points, 7 steps): 17 s on 16 vCPUs (Intel Xeon).", "r²SCAN single point with band energies (4 atoms, 768 k-points, bands at 328 k-points): 14 s on 4 vCPUs (Intel Xeon).", "r²SCAN single point with density of states (4 atoms, 2,662 k-points): 24 s on 4 vCPUs (Intel Xeon).", "r²SCAN+SOC single point with density of states (4 atoms, 2,662 k-points): 31 s on 16 vCPUs (Intel Xeon).", "Together these used 21 vCPU-minutes."]}}